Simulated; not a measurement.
{"formula": "C10H20CuN2O4", "space_group": "P1", "property": "refractive index and optical absorption", "method": {"name": "r²SCAN+rVV10 by independent particles, moved to HSE06's gap, without excitons, local fields, phonons or spin–orbit coupling", "program": "dft", "known_error": "We have no test on magnets, and in our tests on 54 other crystals with direct gaps over 1.2 eV, it missed the refractive index measured below the gap by 3% on average."}, "notes": ["In a magnet one shift for all transitions is crude, and those within an ion's own shell, which colour many such crystals, are missing. Local fields, which are strong in a molecule or a molecular ion, would lower the index most along its bonds, and can halve the birefringence, though they hardly changed a carbonate's.", "The onsets share the error of HSE06's gap. In our tests on nine magnetic oxides of copper, HSE06's gap was always wider than the measured one, by 1.4 eV on average.", "Coordinates of k are in the reciprocal axes of the conventional cell.", "The remaining notes are on the crystal's structure and ground state.", "r²SCAN binds monovalent Cu in oxides too weakly against divalent Cu and the metal, by about 0.1 eV for each Cu atom in our test against measurement. So it makes Cu₂O unstable against CuO and Cu, though the real one is stable.", "Without a U, the gap in r²SCAN+rVV10 of a compound with moments on an open d shell can be several times too narrow.", "r²SCAN+rVV10 can choose the wrong magnetic order, or give one to a crystal that really has none."], "caution": "Some of these results are doubtful; see the notes after them.", "values": {"refractive_index_at_long_wavelengths": 1.61, "electronic_permittivity": 2.58, "refractive_index_at_589_nm": 1.62, "refractive_index_at_589_nm_by_polarisation": {"at 42° from c": 1.55, "at 40° from b": 1.6, "at 34° from a": 1.7}, "birefringence_at_long_wavelengths": 0.14, "birefringence_at_589_nm": 0.151, "abbe_number": 61, "onset_of_direct_absorption_at_1_per_μm_eV": 5.26, "onset_above_band_gap_eV": 1.17, "onset_of_direct_absorption_at_10_per_μm_eV": 5.5, "direct_absorption_at_589_nm_per_μm": 0, "efficiency_of_an_ideal_solar_cell_0.5_μm_thick_by_direct_absorption_percent": 0.0}, "structure": {"cell": {"a": 4.801, "b": 5.146, "c": 11.941, "alpha": 80.03, "beta": 90.92, "gamma": 80.34}, "sites": [["N", "1a", -0.0048, 0.0004, -0.0007], ["N", "1a", 0.2357, 0.6142, 0.7972], ["H", "1a", 0.1073, 0.2383, 0.1771], ["H", "1a", 0.0728, 0.7657, 0.766], ["H", "1a", 0.1259, 0.8647, 0.5288], ["H", "1a", 0.1501, 0.8457, 0.0353], ["H", "1a", 0.2097, 0.8305, 0.3303], ["H", "1a", 0.2202, 0.0378, 0.6342], ["H", "1a", 0.2148, 0.4193, 0.6604], ["H", "1a", 0.273, 0.7435, 0.1957], ["H", "1a", 0.3753, 0.6989, 0.839], ["H", "1a", 0.4002, 0.0555, 0.5059], ["H", "1a", 0.4638, 0.486, 0.4749], ["H", "1a", 0.5886, 0.0776, 0.2996], ["H", "1a", 0.634, 0.4097, 0.25], ["H", "1a", 0.6936, 0.7373, 0.6641], ["H", "1a", 0.6368, 0.9708, 0.0994], ["H", "1a", 0.7365, 0.6772, 0.4622], ["H", "1a", 0.7902, 0.358, 0.5518], ["H", "1a", 0.862, 0.2069, 0.3606], ["H", "1a", 0.881, 0.9228, 0.9442], ["H", "1a", 0.9609, 0.6834, 0.2636], ["Cu", "1a", 0.1225, 0.3108, 0.9044], ["C", "1a", 0.1087, 0.8248, 0.2484], ["C", "1a", 0.3051, 0.9238, 0.5701], ["C", "1a", 0.3803, 0.4886, 0.7062], ["C", "1a", 0.5206, 0.6756, 0.6198], ["C", "1a", 0.5724, 0.2332, 0.7687], ["C", "1a", 0.6369, 0.5392, 0.5222], ["C", "1a", 0.6476, 0.3797, 0.0277], ["C", "1a", 0.747, 0.2073, 0.2809], ["C", "1a", 0.798, 0.0989, 0.0824], ["C", "1a", 0.9526, 0.1041, 0.1959], ["O", "1a", 0.4093, 0.4696, 0.0571], ["O", "1a", 0.4599, 0.1056, 0.8536], ["O", "1a", 0.7802, 0.5117, 0.951], ["O", "1a", 0.8144, 0.1571, 0.7397]], "relaxed_in": "r²SCAN+rVV10", "starting_structure": "a measured one from the Crystallography Open Database"}, "ground_state": {"method": "r²SCAN+rVV10", "program": "dft", "energy_above_hull_meV_per_atom": 96, "magnetic_order": "ferromagnetic", "kind_of_order_is_decided_in_this_method": false}, "notes_on_the_results": {"notes": ["Every transition is moved up by 2.33 eV, which makes the least direct gap 4.78 eV, as in HSE06. The band gap in HSE06 is 4.09 eV, and without a phonon or the flip of a spin nothing is absorbed between the two.", "The transition across r²SCAN+rVV10's least direct gap, at the zone-boundary point k = (0, 0.5, 0), is forbidden or nearly so: its Kane energy 2|p|²/m is under 0.01 eV. No transition at that point up to 3.0 eV higher has a mean Kane energy of 1 eV.", "Direct absorption that is under 1 per μm, but can still matter in a thick piece, begins at the least direct gap of 4.78 eV.", "Some polarisation reaches 1 per μm at 4.89 eV, but from 5.00 to 5.25 eV none does, and only at 7.59 eV do they all. The first polarisation lies at 19° from a and the last at 27° from c, 88° apart. In between, the strongest absorption falls back to 0.00 per μm, at 5.14 eV.", "Up to 12 eV, the mean ε₂, smoothed by 0.1 eV, has 5 peaks, of which the lowest in energy and the most prominent are 0.55 at 5.5 eV, 0.75 at 6.7 eV, 0.64 at 7.7 eV and 0.76 at 8.2 eV.", "A weaker band lies below the main absorption, and the onset at 1 per μm may be either's.", "The remaining notes are on the crystal's structure and ground state.", "Its volume ends 6% smaller than in the measured structure from which it began. The calculation leaves out thermal and zero-point expansion.", "The magnetic order is undecided, since the lowest states are too close to rank with confidence.", "The gap depends on the order: in r²SCAN+rVV10 and on the same k-points, another state, with opposed spins and no net moment, has a gap that is 0.11 eV wider."]}, "run_times": {"this_property": ["HSE06 single point with band energies (37 atoms, 32 k-points, bands at 4 k-points, spin-polarised): 47 s on 16 vCPUs (AMD EPYC).", "r²SCAN+rVV10 single point with independent-particle optics (37 atoms, 168 k-points, 84-point k-mesh for the optics, 135 bands, k·p interpolation between the k-points, spin-polarised): 2.5 min on 16 vCPUs (Intel Xeon).", "r²SCAN+rVV10 single point with independent-particle optics (37 atoms, 168 k-points, 1 k-point for the optics, 46 empty bands, spin-polarised): 2.8 min on 16 vCPUs (Intel Xeon).", "Together these used 97 vCPU-minutes."]}}